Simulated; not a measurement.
{"fragment": "F", "formula": "F", "face": "Co(0001)", "about": "Part of a network of reactions for the thermal atomic layer deposition of Co on itself. The slab was cut from the crystal at rev-vdW-DF2's lattice (a = 2.478, c = 4.003 Å), and is 6.0 Å thick, with its lowest 50% of atoms held. It's a magnet in rev-vdW-DF2, with up to 1.7 μB on an atom, and the learned potentials that proposed its structures take no spin. In rev-vdW-DF2's tests of this slab with Cl, CO and an adatom, a finer k-mesh than the energies' moved an energy of adsorption by up to 0.02 eV (1.2%), a wider cell (where the site was the same) by 0.01 eV (0.7%), and more held layers by 0.02 eV (0.9%), where the percentages are of those energies' mean size. r²SCAN+rVV10 makes the clean slab a stronger magnet than rev-vdW-DF2 does (1.80 μB an atom against 1.67), and can stand apart on it: counted from CH₄ and H₂, it puts a C atom 0.67 eV higher, against at most 0.13 on the pure metals without spin.", "method": "Plane-wave PAW DFT. rev-vdW-DF2 made the structures and vibrations, from starts that learned potentials proposed, and r²SCAN+rVV10, optB88-vdW and RPBE are single points on those structures. optB88-vdW is close kin to rev-vdW-DF2, so their agreement shows little, and RPBE has no dispersion, so it binds large fragments too weakly. A star marks what is adsorbed. Each fragment is alone in its cell on a clean face, where a film that grows is crowded and rough. Energies are electronic, with no zero-point energy unless they say so. The slab is Co64, with its lowest 32 atoms held, in a cell of 0.85 nm² by 20 Å, with a dipole correction. Its k-mesh is 2×2 shifted for structures and 3×3 shifted for energies, which are extrapolated from a Gaussian smearing of 0.2 eV. Each energy had a search for lower electronic states. rev-vdW-DF2's also tested for a magnet, and the other methods have spin only where it found one. Free molecules and solids were relaxed in rev-vdW-DF2 too, in cells and meshes of their own, and each method has one cutoff for them and the slab. Atoms count as bonded within 1.22 times the sum of their covalent radii plus 0.1 Å, and hollows of different stacking aren't told apart. Wavenumbers are with the slab held still, so by the reduced mass the stretch of a bond to one of its atoms is too low, by up to about half where that atom is much the lighter.", "search": "The learned potential PET-MAD relaxed 32 starts, which were made by docking it at random sites. Another learned potential relaxed 48 more starts. DFT relaxed 3 of the proposed structures.", "known_errors": ["Against 9 binding energies of H, O and small molecules on Ru, Rh and Ir, derived from measurements, the mean absolute error was 0.33 eV (29% of the mean size) in rev-vdW-DF2, 0.49 (43%) in r²SCAN+rVV10, 0.33 (29%) in optB88-vdW and 0.29 (25%) in RPBE. In rev-vdW-DF2, all of them were too strong. RPBE's error is mostly that of NH₃ and two alkanes, which it binds too weakly or not at all. In rev-vdW-DF2, 7 differences between them of over 0.2 eV (0.61 on average) were 25% off, and 100% had the right sign. So rev-vdW-DF2 missed our pass mark (0.2 eV and 25%, with differences under 50% off and 85% right in sign). Trends between faces are barely tested. No measured case had a halogen, a precursor or a large ligand, or was on Mo or a compound.", "A random 75 early fragments were searched again, about three times as hard and from another seed. In rev-vdW-DF2 that found a state over 0.1 eV lower (3% of a mean formation energy) in 6 of them, by at most 0.8 eV. The larger ones among them had had about 50 to 65 starts on PET-MAD, where later ones have 112."], "adsorption_energy_eV": {"reaction": "F(g) → F*", "unpaired_electrons_in_the_gas": 1, "rev-vdW-DF2": -4.41, "r²SCAN+rVV10": -4.57, "optB88-vdW": -4.39, "RPBE": -3.87, "range": "0.70 eV, 16% of their mean size (0.18 eV without RPBE)", "signs": "agree"}, "formation_energy_eV": {"reaction": "HF(g) → F* + 0.5 H2(g)", "rev-vdW-DF2": -0.52, "r²SCAN+rVV10": -0.9, "optB88-vdW": -0.6, "RPBE": -0.19, "range": "0.71 eV, 129% of their mean size (0.38 eV without RPBE)", "signs": "agree"}, "desorption": {"about": "Whole, by detailed balance with an ideal gas, assuming that every collision sticks with no barrier, on 15 sites a nm². It may react sooner. The adsorbate's atoms vibrate harmonically on a rigid slab, with imaginary modes and those under 50 cm⁻¹ raised to that, which understates the entropy of what is loosely bound.", "°C": [200, 300, 400], "rev-vdW-DF2_zero_point_change_on_adsorbing_eV": 0.04, "free_energy_of_adsorption_at_10_Pa_eV": {"rev-vdW-DF2": [-3.39, -3.18, -2.97], "r²SCAN+rVV10": [-3.55, -3.34, -3.14], "optB88-vdW": [-3.37, -3.16, -2.96], "RPBE": [-2.85, -2.64, -2.43]}, "log10_rate_constant_per_s": {"rev-vdW-DF2": [-31.8, -23.7, -18.1], "r²SCAN+rVV10": [-33.6, -25.2, -19.3], "optB88-vdW": [-31.7, -23.6, -17.9], "RPBE": [-26.1, -19.0, -14.0], "range": [7.5, 6.2, 5.3], "range_without_RPBE": [1.9, 1.6, 1.4]}}, "in_rev-vdW-DF2": {"bonded": "F to 3 Co", "bonds_to_the_slab_Å": {"F1–Co(s)": [2.06, 2.06, 2.06]}, "bader_charge_e": -0.68, "work_function_eV": {"clean": 5.21, "with_it": 5.32}, "d_band_centre_of_the_bonded_atoms_when_clean_eV": -1.39, "moment_of_the_cell_μB": {"clean": 106.89, "with_it": 107.23}, "largest_move_of_a_slab_atom_Å": 0.09, "wavenumbers_cm-1": "179 183 344", "poses_and_their_eV_above_it_on_the_structures_mesh": [["F to 3 Co", 0.0], ["F to 3 Co", 0.05]], "structure_Å": "F1 0.00 0.00 1.48; Co(s) -1.29 -0.74 0.05; Co(s) 1.28 -0.74 0.06; Co(s) 0.00 1.48 0.05"}, "run_times": ["a search for a fragment's poses with the learned potential PET-MAD (65 atoms): 79 s on 16 vCPUs (Intel Xeon).", "relaxations with a learned potential, and not DFT (65 atoms): 4 s on one shared H100.", "rev-vdW-DF2 relaxation of a slab, 4 runs (64 to 65 atoms): 81 to 205 s each on 16 vCPUs (AMD EPYC, Intel Xeon).", "rev-vdW-DF2 single point on a slab, with a search for lower electronic states, 3 runs (64 to 65 atoms): 163 to 405 s each on 16 vCPUs (AMD EPYC, Intel Xeon).", "r²SCAN+rVV10 single point on a slab, with a search for lower electronic states, 2 runs (64 to 65 atoms): 273 to 644 s each on 16 vCPUs (AMD EPYC).", "optB88-vdW single point on a slab, with a search for lower electronic states, 2 runs (64 to 65 atoms): 120 to 401 s each on 16 vCPUs (AMD EPYC, Intel Xeon).", "RPBE single point on a slab, with a search for lower electronic states, 2 runs (64 to 65 atoms): 156 to 286 s each on 16 vCPUs (Intel Xeon).", "rev-vdW-DF2 force constants of an adsorbate by finite differences in the DFT code (65 atoms): 107 s on 16 vCPUs (AMD EPYC)."]}